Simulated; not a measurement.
{"material": "amorphous In₈₀Sn₂₀ oxide", "family": "amorphous oxide semiconductors", "design": {"base": "In", "second": "Sn", "second_percent": 20, "third": null, "third_percent": 0, "fourth": null, "fourth_percent": 0}, "nominal_atomic_percent": {"In": 30.77, "O": 61.54, "Sn": 7.69}, "method": "One cell of this glass, which learned potentials quenched from the melt and DFT then relaxed. One cell's values scatter about the glass's. Springs kept the hot anions from pairing. So fast a quench leaves more disorder than a real glass has, and the composition may really crystallise or unmix. VASP then calculated the cells in r²SCAN+rVV10 at one k-point, without spin. A cell counts as relaxed if no force is over 0.15 eV/Å. A learned potential proposes how the ions follow a strain or a field, and directions in which it slides are pinned. That can leave one cell's modulus a fifth too high. The moduli are Voigt's averages, an upper bound. Neighbours are counted within 1.32 times the cation's usual distance to its three nearest anions, and their means are over the cations. The mean bond length averages each kind of bond's median. The formation energy is from the elements' crystals and molecules, whose runs had their own cutoff and k-meshes, with no correction. The electrons' responses are plain r²SCAN's. ε∞ is from our DFT code, by perturbation theory on a 3×3×3 mesh, with the cells as VASP had relaxed them. The ions' part of κ is VASP's, with Born charges from a finite field at one k-point. The spectrum is VASP's, of independent electrons on a 3×3×3 mesh, with the empty bands raised by HSE06's shift. Tauc's line is fitted where α is 30,000 to 200,000 per cm, and no gap is given where it ends well below the cells' lowest transitions. The index is at 633 nm, from our DFT code's ε∞, with that spectrum's dispersion.", "check_against_measurements": {"summary": "Against measurements on dense films and bulk glasses of oxides and oxynitrides, this method's mean error, and its root-mean-square error in a change, were: density 1% low and 5% (45 cases); Young's modulus 18% low and 21% (29 cases); index 1% high and 3% (34 cases); dielectric constant κ 3% low and 37% (76 cases); Tauc gap 13% low and 23% (31 cases, and 1 with no value). Over amorphous materials of all sorts, they were 1% high and 2% for 50 bond lengths, and 1% high and 13% for 53 coordination numbers. No formation energy or thermal conductivity was compared. Those cases had ε∞ from VASP's finite field at one k-point, so the index and κ with our DFT code's ε∞ haven't been compared with measurements.", "properties": {"density": {"bar": "met", "least_change_taken_as_resolved": "12%"}, "Young's modulus": {"bar": "missed, with an error in a change of 21% (23% among films), against a bar of 11% and 64% for predicting no change", "least_change_taken_as_resolved": "26%"}, "refractive index": {"bar": "missed, with an error in a change of 4.1% among films, against a bar of 3.5% and 19% for predicting no change", "least_change_taken_as_resolved": "7%"}, "dielectric constant κ": {"bar": "missed, with an error in a change of 37% (45% among films), against a bar of 15% and 90% for predicting no change", "least_change_taken_as_resolved": "57%"}, "mean bond length": {"bar": "missed, with an error in a change of 2.7% among films, against a bar of 2% and 22% for predicting no change", "least_change_taken_as_resolved": "4%"}, "mean coordination number": {"bar": "missed, with an error in a change of 13% (15% among films), against a bar of 10% and 69% for predicting no change", "least_change_taken_as_resolved": "17%"}}}, "atoms_in_the_cell": {"In": 30, "O": 61, "Sn": 8}, "density_g_per_cm3": 6.691, "youngs_modulus_gpa": 99.148, "mean_coordination": 5.605, "mean_bond_length_angstrom": 2.129, "formation_energy_ev_per_atom": -1.764, "static_dielectric_constant": 15.903, "refractive_index": 2.175, "bulk_modulus_gpa": 113.721, "shear_modulus_gpa": 36.594, "electronic_dielectric_constant": 4.449, "hse06_gap_between_levels_at_gamma_ev": 1.749, "failures": [], "structure_from_the_learned_potential": {"cubic_cell_side_angstrom": 11.013, "positions_angstrom": {"In": [[1.75, 2.639, 9.458], [7.331, 4.787, 7.6], [7.719, 7.684, 5.436], [10.205, 6.896, 7.441], [8.716, 1.23, 9.921], [9.905, 4.6, 4.499], [2.465, 0.837, 6.775], [3.919, 2.752, 3.971], [9.822, 2.162, 6.838], [5.997, 0.803, 1.029], [10.03, 4.52, 9.575], [3.89, 7.293, 0.664], [4.623, 5.557, 5.676], [3.067, 10.33, 9.783], [7.906, 10.401, 7.265], [2.955, 8.478, 7.058], [5.24, 1.777, 8.45], [10.997, 9.821, 7.832], [3.821, 5.83, 9.013], [2.827, 8.792, 3.289], [1.951, 5.803, 3.382], [7.031, 5.99, 10.526], [6.572, 8.776, 1.862], [10.878, 8.802, 4.953], [0.149, 10.475, 1.447], [5.166, 10.603, 5.162], [9.028, 8.895, 10.557], [7.793, 3.479, 1.737], [6.11, 5.79, 3.115], [8.2, 0.384, 3.788]], "O": [[1.993, 10.152, 8.005], [5.514, 1.512, 4.58], [0.563, 10.768, 5.823], [6.124, 3.147, 7.099], [10.569, 2.433, 4.886], [2.642, 3.923, 2.633], [5.727, 7.698, 10.8], [4.494, 8.653, 2.103], [8.094, 1.065, 5.854], [8.001, 2.454, 3.524], [0.093, 3.033, 10.67], [1.619, 9.675, 0.089], [6.869, 9.571, 5.657], [4.791, 10.568, 10.884], [8.524, 5.217, 2.913], [9.562, 6.653, 5.345], [1.262, 7.669, 4.034], [2.744, 4.161, 8.488], [8.657, 5.97, 8.699], [4.95, 2.317, 2.097], [4.526, 0.552, 6.894], [5.765, 4.17, 4.355], [8.527, 3.89, 5.992], [7.291, 9.951, 0.297], [4.461, 9.163, 8.51], [6.508, 10.654, 2.866], [10.479, 8.218, 1.195], [10.643, 8.247, 9.286], [2.068, 7.193, 1.602], [0.893, 4.992, 5.069], [1.54, 10.403, 2.993], [7.886, 1.689, 0.758], [5.837, 5.292, 9.035], [3.598, 9.283, 5.206], [8.129, 7.296, 0.752], [3.692, 5.28, 0.055], [2.712, 7.498, 9.816], [6.852, 0.38, 8.879], [0.129, 5.053, 7.819], [6.504, 6.222, 6.24], [3.317, 6.427, 7.049], [0.009, 5.949, 10.869], [0.835, 8.083, 6.794], [9.997, 10.433, 3.547], [0.997, 2.407, 7.376], [9.355, 8.938, 6.525], [9.966, 10.782, 10.807], [8.92, 2.944, 8.659], [4.062, 6.303, 3.765], [0.261, 1.615, 2.224], [8.678, 4.697, 0.24], [0.065, 4.861, 2.404], [3.154, 1.271, 8.93], [9.665, 0.378, 8.091], [7.725, 8.824, 8.81], [3.386, 3.881, 5.736], [2.483, 1.42, 4.73], [6.102, 4.8, 1.27], [2.603, 2.604, 0.368], [5.494, 2.48, 10.409], [7.014, 7.567, 3.464]], "Sn": [[1.705, 4.329, 6.754], [0.636, 0.884, 4.124], [0.99, 7.727, 10.865], [9.695, 6.149, 1.427], [4.395, 3.554, 0.656], [6.935, 2.734, 5.273], [6.046, 9.474, 9.688], [1.053, 3.271, 1.482]]}}, "structure_relaxed_by_dft": {"cubic_cell_side_angstrom": 11.005, "positions_angstrom": {"In": [[1.735, 2.637, 9.44], [7.342, 4.74, 7.609], [7.698, 7.672, 5.485], [10.2, 6.882, 7.438], [8.719, 1.251, 9.925], [9.875, 4.583, 4.498], [2.457, 0.839, 6.764], [3.921, 2.764, 3.952], [9.821, 2.141, 6.813], [5.991, 0.803, 1.016], [10.021, 4.518, 9.576], [3.905, 7.29, 0.642], [4.622, 5.532, 5.692], [3.06, 10.315, 9.768], [7.89, 10.412, 7.251], [2.945, 8.462, 7.057], [5.217, 1.779, 8.44], [10.975, 9.811, 7.836], [3.836, 5.818, 8.995], [2.847, 8.738, 3.293], [1.933, 5.787, 3.388], [7.042, 6.012, 10.485], [6.604, 8.781, 1.884], [10.883, 8.823, 4.951], [0.177, 10.452, 1.445], [5.164, 10.599, 5.153], [9.023, 8.9, 10.554], [7.743, 3.512, 1.722], [6.095, 5.82, 3.126], [8.264, 0.475, 3.692]], "O": [[1.978, 10.148, 7.996], [5.505, 1.513, 4.555], [0.558, 10.783, 5.816], [6.103, 3.132, 7.081], [10.555, 2.408, 4.85], [2.636, 3.923, 2.625], [5.721, 7.686, 10.731], [4.532, 8.616, 2.107], [8.081, 1.036, 5.802], [8.011, 2.527, 3.516], [0.071, 3.014, 10.661], [1.615, 9.65, 0.08], [6.736, 9.474, 5.808], [4.783, 10.558, 10.867], [8.507, 5.245, 2.92], [9.516, 6.6, 5.393], [1.229, 7.656, 4.013], [2.78, 4.128, 8.478], [8.645, 5.968, 8.705], [4.965, 2.335, 2.085], [4.512, 0.55, 6.887], [5.763, 4.175, 4.342], [8.525, 3.856, 6.0], [7.28, 9.952, 0.297], [4.446, 9.13, 8.507], [6.548, 10.66, 2.878], [10.478, 8.203, 1.209], [10.632, 8.229, 9.281], [2.085, 7.168, 1.596], [0.874, 4.972, 5.073], [1.586, 10.377, 2.984], [7.888, 1.699, 0.782], [5.837, 5.238, 9.034], [3.574, 9.281, 5.207], [8.112, 7.308, 0.766], [3.673, 5.281, 0.043], [2.7, 7.476, 9.786], [6.844, 0.396, 8.875], [0.168, 5.073, 7.859], [6.492, 6.189, 6.273], [3.276, 6.397, 7.039], [0.01, 5.927, 10.878], [0.83, 8.075, 6.788], [10.02, 10.435, 3.499], [0.986, 2.42, 7.361], [9.341, 8.964, 6.481], [9.957, 10.787, 10.814], [8.901, 2.955, 8.643], [4.041, 6.308, 3.792], [0.298, 1.602, 2.204], [8.665, 4.707, 0.243], [0.054, 4.844, 2.402], [3.14, 1.267, 8.93], [9.654, 0.391, 8.092], [7.742, 8.824, 8.802], [3.377, 3.868, 5.724], [2.5, 1.425, 4.716], [6.077, 4.842, 1.266], [2.599, 2.62, 0.352], [5.492, 2.473, 10.402], [7.025, 7.584, 3.501]], "Sn": [[1.716, 4.346, 6.758], [0.671, 0.881, 4.102], [0.994, 7.698, 10.857], [9.681, 6.151, 1.438], [4.392, 3.564, 0.644], [6.919, 2.728, 5.263], [6.044, 9.47, 9.662], [1.049, 3.275, 1.468]]}}, "run_times": ["melt and quench on the learned potential PET-MAD-S 1.6, 3 runs (99 atoms): 3,208 to 3,982 s each on 16 vCPUs (AMD EPYC, Intel Xeon).", "r²SCAN response to a field in our DFT code, 4 runs (96 to 99 atoms): 30 to 31 s each on one H100."]}